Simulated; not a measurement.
{"material": "amorphous Lu₀.₉Si₀.₁O₁.₅₅ on Ge", "family": "amorphous insulators on silicon, germanium and other cubic channels", "design": {"channel": "Ge", "host": "Lu", "guest": "Si", "share": 0.1, "nitrogen": 0}, "what": "band alignment of amorphous Lu₀.₉Si₀.₁O₁.₅₅ and Ge(001), as the mean of 10 stacks", "method": "A stack is periodic, with two abrupt interfaces on Ge(001), and has no native oxide, interlayer, hydrogen or fixed charge. The insulator has just enough extra anions to take the electrons of the faces' cut bonds. The insulator was melted and quenched between the faces by the learned potential PET-MAD, with every mass set to 25 u, under restraints that keep the channel whole, its back bonds free of anions, the anions apart and the film unpolarised. Then r²SCAN relaxed it for up to about eight steps at one k-point, with the channel's inner planes held, and lined up the two sides by the potentials at their atoms. The insulator's edges are medians over 6 cells of the glass alone, which PET-MAD quenched and r²SCAN relaxed. They are from PBE0 with 1/ε∞ of exact exchange, in one snapshot of PET-MAD's zero-point and 300 K vibrations. The channel's edges are HSE06's at r²SCAN's lattice, with the valence edge raised as spin–orbit coupling raises r²SCAN's. The code is our DFT code, but for the channel's lattice and spin–orbit shift and the glass's ε∞, which are VASP's. The optical permittivity is from r²SCAN in VASP.", "check_against_measurements": {"summary": "This method failed its check, against internal photoemission from one group on 12 channels and photoemission from seven groups on silicon. Between channels, a change in the insulator's conduction edge over the channel's valence edge was 0.68 eV off (root mean square), where 0.5 was allowed and predicting no change gives 0.70. A change of insulator was 0.69 eV off for electrons, against 0.64, and 0.87 for holes, against 0.92. Without silica, both were about twice as far off as predicting no change. Against internal photoemission, the conduction edges of insulators other than silica lay 0.5 eV too low on silicon, on average, and 0.5 eV too high on germanium. Barriers for holes were 0.7 eV too high on average, and Al₂O₃'s and HfO₂'s on silicon 0.9 to 2.3 eV too high. Nine of the alloy channels weren't compared, SiGe among them. The channel's gap, which the barrier for electrons subtracts, is unchecked, as are the density, the permittivity and the bonds.", "properties": {}}, "caveats": ["The potential feels no long-range field, and it sets where the ions near the interface end up, and so the interface's dipole. Melting eight pairs again in r²SCAN moved their mean barriers by up to 0.7 eV, and the standard errors leave that out.", "A stack has a gap if r²SCAN gives it over 0.3 eV at its one k-point. The others are averaged in, and the mean is unsound if they are the majority.", "By our own rule, a cell is partly crystallised if its cations' strongest Bragg peak is over half a perfect crystal's. Glassy ones have 0.15 to 0.4 of it, and some lie between.", "The hybrid's gaps of these glasses can miss those of real films by about 2 eV either way. Silica's is 9.9 eV against a measured 8.9 (Afanas'ev and Stesmans, 2000)."], "percent_of_stacks_with_a_gap": 80.0, "channel_gap_ev": 0.618, "values": {"electron_barrier_ev": 2.788, "hole_barrier_ev": 2.473, "insulator_gap_ev": 5.879, "density_g_cm3": 8.596, "optical_permittivity": 3.506}, "standard_errors_of_sampling": {"electron_barrier_ev": 0.156, "hole_barrier_ev": 0.148, "insulator_gap_ev": 0.055, "density_g_cm3": 0.047, "optical_permittivity": 0.02}, "standard_deviation_between_stacks_ev": 0.463, "with_the_glass_edges_from": {"r2scan": {"electron_barrier_ev": 2.14, "hole_barrier_ev": 1.096}, "hse06": {"electron_barrier_ev": 2.436, "hole_barrier_ev": 1.957}, "dielectric_dependent_pbe0_at_rest": {"electron_barrier_ev": 2.89, "hole_barrier_ev": 2.596}}, "partly_crystallised_but_counted_with_the_rest": {"stacks": "0 of 10", "cells_of_the_glass": "0 of 6"}, "definitions": "The barrier for holes is the channel's valence edge less the insulator's, and that for electrons is the insulator's conduction edge less the channel's. By our own rule, the glass's valence edge passes over one filled level for every 20 anions, which in oxides usually puts it 0.2 to 0.7 eV under the highest, and with nitrogen can put it further. Its conduction edge passes over up to as many empty levels that are spread over fewer than ten atoms.", "run_times": ["r²SCAN and HSE06 on the channel's crystal in our DFT code (8 atoms): 44 s on 16 vCPUs (Intel Xeon).", "melt, quench and vibrations of the glass with PET-MAD, 6 runs (102 atoms): 2,100 to 2,197 s each on 4 vCPUs (AMD EPYC).", "r²SCAN relaxation of the glass in our DFT code, 6 runs (102 atoms): 210 to 1,377 s each on 16 vCPUs (AMD EPYC, Intel Xeon).", "levels of the glass in our DFT code, once with HSE06 and twice with dielectric-dependent PBE0, 6 runs (102 atoms): 785 to 1,165 s each on 16 vCPUs (AMD EPYC, Intel Xeon).", "melt and quench of the insulator on the channel with PET-MAD, 10 runs (229 atoms): 571 to 1,456 s each on 16 vCPUs (AMD EPYC, Intel Xeon).", "r²SCAN relaxation of the stack in our DFT code, 10 runs (229 atoms): 419 to 1,132 s each on 16 vCPUs (Intel Xeon)."]}